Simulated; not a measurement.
{"material": "amorphous SiO₂/largely crystalline HfO₂ with an oxide layer of 50% Ba and 50% Ta", "family": "dipole layers between amorphous silica and largely crystalline hafnia", "design": {"dopant": "Ta", "codopant": "Ba", "share": 50}, "added_cations_1e14_per_cm2": {"Ba": 3.63, "Ta": 3.63}, "method": "Learned potentials made this structure. NEP89 quenched the two films, and PET-MAD relaxed them, and then, with every mass set to 25 u, melted the middle of the stack at 5000 K, held it at 3200 K for 4.5 ps, cooled it to 1400 K in 9 ps and then to 100 K, and relaxed it. r²SCAN at 500 eV (PAW, Γ point, dipole correction) then relaxed it for up to 12 steps, towards 0.12 eV/Å. Atoms tagged 0 stayed where the potentials put them, and those tagged 2 moved as one body. The undoped stacks' and crystalline oxides' values were calculated beforehand in the DFT code, with the same PAW files. A threshold shift is the vacuum step of a blank, which is the same stack with a layer of HfO₂, less this stack's.", "check_against_measurements": "This method missed its check: for six elements, differences between mean shifts were 0.32 V off, where 0.25 was allowed and predicting no change gives 0.44. That supports a large change's direction, and not its size. The other quantities are unchecked. No measured shift was compared for Ba.", "limits": "There is no silicon channel, gate metal or fixed charge, and the layer was put at the interface by hand. The potentials have no explicit long-range electrostatics. PET-MAD's energies favour large dipoles more than r²SCAN's do, so it probably exaggerates differences between layers. The slab's free faces can set its gap. The melt's height is fixed by an assumed volume for each oxide, which the added thickness mostly repeats.", "note": "This is one small glass. Its step scatters from glass to glass by 0.6 to 1.2 V, depending on the layer, so only the mean of many is a prediction. A state's shares are as the DFT code divides it among the atoms, and another division would give other shares.", "zero_of_the_shifts": "The blank only adds HfO₂ to HfO₂, which should shift nothing, yet its vacuum step lies 0.26 ± 0.05 V from that of the stack with no layer, for an unknown cause. So the zero of these shifts is unsure by about that much, and those from the blank were mostly more negative than the measured ones.", "threshold_shift_of_all_cells_V": {"mean": -0.731, "standard_error": 0.082, "cells": 128, "mean_from_the_stack_with_no_layer": -0.466}, "r2SCAN": {"vacuum_step_hafnia_less_silica_eV": -0.812, "slab_gap_eV": 4.338, "highest_filled_state_shares": {"O": 0.95, "Si": 0.02, "Hf": 0.0, "Ta": 0.01, "Ba": 0.02}, "lowest_empty_state_shares": {"O": 0.39, "Si": 0.0, "Hf": 0.59, "Ta": 0.01, "Ba": 0.0}, "threshold_shift_V": 0.038, "largest_force_left_eV_per_angstrom": 0.106, "dopants": {"Ba": {"effective_coordination_number": 5.77, "oxygen_bond_angstrom": 2.734, "share_of_its_oxygens_on_Si": 0.47, "share_of_its_oxygens_on_Hf": 0.32}, "Ta": {"effective_coordination_number": 4.56, "oxygen_bond_angstrom": 1.926, "share_of_its_oxygens_on_Si": 0.32, "share_of_its_oxygens_on_Hf": 0.42}}, "Si_O_Si_bridges": 43, "oxygens_on_one_Si": 10, "O_O_bonds": 0}, "structure_from_the_learned_potentials": {"cell_angstrom": [10.5, 10.5, 30.0], "elements": "O O O O O O Si O O O O Si O Si O O O O O O Si Si O O O Si O O Si Si O O Si O O O Si Si O O O Si O Si O Si O O O O O Si Si Si O O Si Si O Si O Si O Si O O O Si O O O Si O O O Hf O O O Hf Hf Hf O O O Hf Hf O O O O O O O O O O O Hf O O Hf O Hf O Hf O O Hf Hf O O Hf O O Hf Hf Hf O O O O O Hf Hf Hf O O O O O O Hf O O O Hf Hf O O Hf Hf O O Ta O O O O Ba O Ba Ta O Ta O Ba O Ba O Ta O O O O O", "tags": "1000110101101101010001000110101111010011010010111001100011011011001000101211222212112122121222211111122121122121211221122221211112122112111222121111111111111111111111", "positions_angstrom": [[0.61, 6.013, 13.932], [0.661, 9.747, 8.303], [6.392, 0.08, 6.038], [7.056, 6.276, 7.928], [1.503, 1.416, 12.295], [7.594, 1.451, 14.538], [3.548, 4.322, 8.55], [1.398, 9.726, 13.682], [1.014, 5.761, 5.68], [2.448, 7.994, 9.153], [5.432, 7.434, 12.749], [2.032, 4.522, 5.979], [3.161, 7.148, 11.518], [6.671, 10.197, 9.872], [0.21, 8.219, 6.185], [8.687, 2.23, 9.633], [8.786, 9.761, 7.028], [3.516, 5.515, 9.617], [6.623, 9.384, 8.452], [3.448, 2.837, 9.197], [7.683, 5.137, 8.859], [6.318, 8.749, 12.385], [4.848, 4.446, 7.58], [6.923, 8.059, 6.102], [3.56, 4.6, 5.327], [10.162, 6.577, 9.656], [8.455, 3.884, 14.141], [0.083, 6.417, 8.091], [1.921, 9.54, 9.353], [8.781, 2.547, 8.052], [8.221, 10.065, 10.268], [4.069, 5.131, 13.026], [2.52, 6.687, 10.134], [6.211, 9.821, 13.558], [0.452, 0.403, 5.924], [3.709, 3.63, 15.189], [10.4, 6.648, 6.481], [6.131, 1.59, 6.605], [1.023, 6.055, 10.395], [7.897, 8.26, 12.158], [1.228, 3.154, 5.53], [4.86, 4.41, 14.282], [7.602, 1.926, 7.164], [0.953, 1.858, 6.491], [9.856, 8.03, 10.308], [5.069, 4.354, 5.974], [8.769, 5.78, 9.901], [5.785, 9.375, 10.965], [6.803, 4.057, 9.812], [2.431, 1.623, 7.1], [10.278, 2.245, 7.545], [1.0, 10.415, 12.243], [7.294, 2.575, 10.418], [3.51, 1.493, 8.293], [5.62, 2.829, 5.653], [5.017, 1.381, 7.759], [9.017, 9.067, 11.231], [7.399, 2.78, 13.628], [8.871, 6.285, 5.995], [3.962, 6.751, 12.843], [9.907, 10.034, 12.138], [7.275, 6.494, 6.336], [7.586, 2.585, 11.997], [1.676, 6.804, 14.767], [2.263, 4.556, 7.591], [8.531, 4.134, 7.92], [6.32, 1.298, 10.036], [10.399, 9.663, 6.857], [6.222, 5.468, 5.581], [3.064, 0.186, 9.102], [3.046, 7.341, 14.049], [7.186, 9.444, 6.917], [4.184, 8.024, 16.691], [4.093, 10.306, 24.661], [4.062, 9.277, 20.787], [9.444, 7.903, 20.542], [9.33, 2.66, 22.659], [7.59, 7.866, 24.615], [7.595, 10.309, 24.663], [5.841, 3.907, 24.243], [5.682, 2.868, 20.598], [7.592, 1.249, 23.138], [2.376, 1.481, 19.004], [0.656, 1.426, 20.99], [4.091, 2.613, 24.61], [0.723, 0.278, 19.077], [4.096, 6.494, 23.137], [9.343, 0.13, 22.849], [0.56, 3.946, 20.531], [4.09, 5.057, 24.669], [5.406, 0.275, 15.97], [2.336, 2.653, 22.658], [0.596, 5.053, 24.673], [9.338, 7.907, 22.658], [5.845, 0.13, 22.846], [1.024, 7.971, 15.731], [2.538, 9.482, 18.776], [2.652, 4.106, 18.644], [2.219, 2.947, 20.48], [5.854, 6.943, 18.85], [0.234, 9.965, 17.345], [5.845, 9.159, 24.235], [5.838, 2.657, 22.655], [4.165, 5.478, 19.342], [7.591, 5.058, 24.673], [9.502, 2.74, 20.542], [9.254, 6.93, 18.902], [0.586, 2.611, 24.614], [9.34, 3.908, 24.248], [5.9, 8.186, 20.471], [5.844, 5.378, 22.853], [3.924, 4.017, 20.802], [7.592, 6.497, 23.143], [4.141, 6.779, 20.971], [7.521, 1.738, 20.914], [2.346, 9.156, 24.236], [0.596, 6.491, 23.141], [7.407, 0.399, 19.112], [2.651, 6.988, 18.793], [2.352, 7.902, 22.651], [7.585, 2.615, 24.616], [4.1, 7.864, 24.609], [9.344, 5.381, 22.861], [2.32, 8.016, 20.493], [4.092, 1.244, 23.136], [5.786, 6.705, 16.662], [0.673, 6.844, 21.073], [7.845, 9.297, 20.322], [4.089, 1.481, 21.016], [0.601, 7.862, 24.608], [4.488, 5.228, 17.343], [2.344, 5.375, 22.851], [9.343, 9.16, 24.241], [5.698, 1.64, 18.996], [8.614, 3.894, 19.193], [0.594, 10.302, 24.666], [7.734, 5.656, 19.008], [4.109, 0.256, 19.406], [7.514, 5.682, 17.04], [2.341, 0.127, 22.847], [0.592, 1.243, 23.14], [2.342, 3.907, 24.243], [0.137, 1.337, 15.098], [5.845, 7.906, 22.651], [0.318, 10.058, 15.375], [7.568, 6.744, 20.966], [1.598, 9.648, 10.921], [7.797, 0.336, 17.169], [5.804, 3.208, 13.749], [9.006, 2.763, 16.624], [0.517, 9.228, 20.293], [8.616, 6.707, 14.643], [7.024, 10.19, 15.476], [9.112, 9.43, 14.994], [2.68, 4.309, 16.733], [5.675, 5.612, 14.961], [0.519, 3.41, 13.407], [5.765, 9.636, 18.988], [3.775, 0.618, 14.154], [2.291, 6.03, 16.102], [2.492, 8.43, 17.096], [2.484, 10.021, 16.14], [1.08, 3.574, 16.318], [6.812, 8.278, 15.845], [6.047, 4.547, 19.658], [9.422, 1.271, 19.072]]}, "structure_after_r2SCAN": {"cell_angstrom": [10.5, 10.5, 30.0], "elements": "O O O O O O Si O O O O Si O Si O O O O O O Si Si O O O Si O O Si Si O O Si O O O Si Si O O O Si O Si O Si O O O O O Si Si Si O O Si Si O Si O Si O Si O O O Si O O O Si O O O Hf O O O Hf Hf Hf O O O Hf Hf O O O O O O O O O O O Hf O O Hf O Hf O Hf O O Hf Hf O O Hf O O Hf Hf Hf O O O O O Hf Hf Hf O O O O O O Hf O O O Hf Hf O O Hf Hf O O Ta O O O O Ba O Ba Ta O Ta O Ba O Ba O Ta O O O O O", "tags": "1000110101101101010001000110101111010011010010111001100011011011001000101211222212112122121222211111122121122121211221122221211112122112111222121111111111111111111111", "positions_angstrom": [[0.704, 6.076, 13.959], [0.661, 9.747, 8.303], [6.392, 0.08, 6.038], [7.056, 6.276, 7.928], [1.51, 1.468, 12.201], [7.705, 1.57, 14.505], [3.548, 4.322, 8.55], [1.449, 9.816, 13.651], [1.014, 5.761, 5.68], [2.455, 7.993, 9.127], [5.455, 7.543, 12.757], [2.032, 4.522, 5.979], [3.196, 7.179, 11.494], [6.685, 10.222, 9.859], [0.21, 8.219, 6.185], [8.691, 2.233, 9.625], [8.786, 9.761, 7.028], [3.513, 5.518, 9.613], [6.623, 9.384, 8.452], [3.448, 2.837, 9.197], [7.683, 5.137, 8.859], [6.354, 8.838, 12.388], [4.848, 4.446, 7.58], [6.923, 8.059, 6.102], [3.56, 4.6, 5.327], [10.166, 6.585, 9.655], [8.563, 3.995, 14.048], [0.083, 6.417, 8.091], [1.927, 9.536, 9.344], [8.781, 2.547, 8.052], [8.242, 10.095, 10.227], [4.15, 5.219, 13.023], [2.531, 6.704, 10.128], [6.299, 9.948, 13.528], [0.452, 0.403, 5.924], [3.857, 3.765, 15.206], [10.4, 6.648, 6.481], [6.131, 1.59, 6.605], [1.031, 6.081, 10.4], [7.919, 8.318, 12.141], [1.228, 3.154, 5.53], [4.985, 4.534, 14.272], [7.602, 1.926, 7.164], [0.953, 1.858, 6.491], [9.85, 8.043, 10.287], [5.069, 4.354, 5.974], [8.783, 5.768, 9.903], [5.805, 9.419, 10.958], [6.799, 4.067, 9.801], [2.431, 1.623, 7.1], [10.278, 2.245, 7.545], [1.028, 10.459, 12.207], [7.3, 2.59, 10.404], [3.51, 1.493, 8.293], [5.62, 2.829, 5.653], [5.017, 1.381, 7.759], [9.037, 9.108, 11.202], [7.493, 2.885, 13.587], [8.871, 6.285, 5.995], [4.004, 6.833, 12.828], [9.937, 10.069, 12.099], [7.275, 6.494, 6.336], [7.619, 2.607, 11.97], [1.743, 6.916, 14.78], [2.263, 4.556, 7.591], [8.531, 4.134, 7.92], [6.324, 1.32, 10.017], [10.399, 9.663, 6.857], [6.222, 5.468, 5.581], [3.064, 0.186, 9.102], [3.091, 7.439, 14.02], [7.186, 9.444, 6.917], [4.343, 8.172, 16.631], [4.345, 10.53, 24.594], [4.289, 9.481, 20.708], [9.68, 8.095, 20.468], [9.581, 2.883, 22.592], [7.841, 8.089, 24.548], [7.847, 10.532, 24.596], [6.092, 4.13, 24.176], [5.924, 3.05, 20.525], [7.844, 1.472, 23.071], [2.617, 1.659, 18.92], [0.898, 1.614, 20.913], [4.343, 2.837, 24.543], [0.953, 0.469, 19.002], [4.347, 6.717, 23.07], [9.594, 0.353, 22.782], [0.812, 4.13, 20.496], [4.342, 5.28, 24.602], [5.531, 0.429, 15.964], [2.587, 2.876, 22.591], [0.847, 5.276, 24.606], [9.589, 8.13, 22.591], [6.096, 0.354, 22.779], [1.094, 8.092, 15.72], [2.754, 9.653, 18.688], [2.844, 4.285, 18.628], [2.464, 3.121, 20.424], [6.068, 7.128, 18.775], [0.367, 10.101, 17.333], [6.097, 9.382, 24.168], [6.09, 2.88, 22.588], [4.394, 5.655, 19.306], [7.842, 5.281, 24.606], [9.749, 2.939, 20.476], [9.491, 7.124, 18.823], [0.837, 2.834, 24.547], [9.591, 4.131, 24.181], [6.132, 8.375, 20.402], [6.096, 5.601, 22.786], [4.172, 4.202, 20.751], [7.844, 6.72, 23.076], [4.392, 6.984, 20.904], [7.768, 1.941, 20.851], [2.598, 9.379, 24.169], [0.848, 6.714, 23.074], [7.652, 0.586, 19.062], [2.848, 7.161, 18.754], [2.603, 8.126, 22.584], [7.837, 2.838, 24.549], [4.351, 8.087, 24.542], [9.596, 5.604, 22.794], [2.542, 8.227, 20.43], [4.344, 1.468, 23.069], [5.954, 6.857, 16.61], [0.915, 7.056, 21.009], [8.098, 9.494, 20.262], [4.334, 1.671, 20.937], [0.853, 8.085, 24.54], [4.64, 5.409, 17.296], [2.596, 5.598, 22.784], [9.595, 9.383, 24.174], [5.944, 1.822, 18.926], [8.859, 4.12, 19.155], [0.845, 10.526, 24.599], [7.96, 5.864, 18.938], [4.347, 0.434, 19.317], [7.696, 5.845, 16.974], [2.592, 0.35, 22.78], [0.843, 1.466, 23.073], [2.593, 4.13, 24.176], [0.27, 1.48, 15.101], [6.097, 8.129, 22.584], [0.426, 10.192, 15.374], [7.807, 6.942, 20.893], [1.614, 9.637, 10.911], [7.973, 0.493, 17.11], [5.908, 3.325, 13.727], [9.125, 2.984, 16.59], [0.744, 9.432, 20.227], [8.735, 6.829, 14.562], [7.15, 10.342, 15.456], [9.228, 9.573, 14.958], [2.83, 4.477, 16.731], [5.824, 5.736, 14.916], [0.636, 3.474, 13.391], [6.015, 9.818, 18.942], [3.871, 0.7, 14.124], [2.421, 6.216, 16.129], [2.645, 8.523, 17.054], [2.584, 10.108, 16.062], [1.219, 3.78, 16.291], [6.943, 8.427, 15.775], [6.277, 4.725, 19.575], [9.654, 1.488, 18.99]]}, "run_times": ["melt and quench of 2 cells with the learned potential PET-MAD, 64 runs (166 atoms): 1,967 to 9,373 s each on 4 vCPUs (AMD EPYC, Intel Xeon).", "r²SCAN relaxation, 128 runs (166 atoms): 128 to 1,095 s each on 16 vCPUs (AMD EPYC, Intel Xeon).", "HSE06 single point, 4 runs (166 atoms): 546 to 1,048 s each on 16 vCPUs (AMD EPYC, Intel Xeon)."]}